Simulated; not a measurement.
{"formula": "SiS2", "space_group": "P2_1/c", "property": "point defect", "of": {"defect": "Mn on Si's site"}, "method": {"name": "HSE06 supercell at one k-point, with the atoms held where r²SCAN+rVV10 left them after a search in PBEsol, and corrected for its size", "program": "VASP 6.6.1, with our DFT code for the band gap and the permittivities, and pydefect 0.10.1 for the correction", "known_error": "Twelve levels of V to Ni in five semiconductors, none an oxide or halide, lay 0.2 eV too near the valence band on average and up to 0.75."}, "notes": ["Charges from +3 to −3 were calculated, in a supercell of 48 atoms whose images lie 10.8 Å apart. There, at one mean-value k-point, away from Γ, VASP relaxed 37 defect structures with PBEsol, and then, with r²SCAN+rVV10, the best at each charge that the defect held. A relaxation stops, often at its first step in the second functional, once it is predicted to gain under 4 meV more in the first or 8 meV in the second, and that gain is counted. One that runs out of steps may have up to 50 meV left. The size correction (after Kumagai and Oba) uses a static permittivity of 4.1 to 6.7 by axis.", "Where Mn has a partly filled d or f shell, its levels are less sure, since its structures and spins are r²SCAN's, and a hybrid too can misplace such a shell.", "Only the nearest neighbours are listed, so longer bonds may be left out.", "The remaining notes are on the crystal's structure and ground state.", "The gap in r²SCAN+rVV10 is typically 20 to 30% too narrow, by our tests."], "caution": "Some of these results are doubtful; see the notes after them.", "structure": {"cell": {"a": 6.192, "b": 7.814, "c": 5.843, "beta": 103.78}, "sites": [["Si", "4e", 0.1223, 0.1352, 0.1171], ["S", "4e", 0.2286, 0.6065, 0.5115], ["S", "4e", 0.2521, 0.1412, 0.4903]], "relaxed_in": "r²SCAN+rVV10", "starting_structure": "a calculated one from the Materials Project"}, "values": {"host_band_gap_eV": 4.08, "stable_charges": [1, 0, -1, -2], "transition_levels": [{"charges": "+1/0", "above_valence_band_eV": 0.15, "below_conduction_band_eV": 3.93}, {"charges": "0/-1", "above_valence_band_eV": 1.36, "below_conduction_band_eV": 2.72}, {"charges": "-1/-2", "above_valence_band_eV": 2.69, "below_conduction_band_eV": 1.4}]}, "ground_state": {"method": "r²SCAN+rVV10", "program": "our DFT code", "energy_above_hull_meV_per_atom": 0, "magnetic_order": "none"}, "notes_on_the_results": {"notes": ["VASP then ran HSE06 on four of the defect's structures and on the perfect cell, with the atoms held. Those are the states that were stable in r²SCAN or might become so, and the hybrid hasn't tested any other charge. The valence-band top is the perfect cell's highest level, moved by r²SCAN's step from its k-point to the true top, and the gap of 4.1 eV is HSE06's by our DFT code.", "As the Fermi level rises through the gap, the defect's charge goes from +1 to 0, then −1, then −2. (+1/0) lies 0.15 eV above the valence-band top and 3.93 eV below the conduction-band bottom. (0/−1) lies 1.36 eV above the valence-band top and 2.72 eV below the conduction-band bottom. (−1/−2) lies 2.69 eV above the valence-band top and 1.40 eV below the conduction-band bottom.", "Counting from the valence-band top, the study from r²SCAN+rVV10's energies, in the same gap, has (+1/0) at 0.63 eV; (0/−1) at 1.77 eV; (−1/−2) at 3.00 eV.", "At a charge of +1, with two unpaired electrons and 78% of the atoms' spin on one Mn, it has 4 S at 2.12 Å, where Si had 4 S at 2.14 Å. At a charge of 0, with three unpaired electrons and 86% of the atoms' spin on one Mn, it has 4 S at 2.18 to 2.22 Å, where Si had 4 S at 2.14 Å. At a charge of −1, with four unpaired electrons and 95% of the atoms' spin on one Mn, it has 4 S at 2.27 to 2.29 Å, where Si had 4 S at 2.14 Å. At a charge of −2, with five unpaired electrons and 97% of the atoms' spin on one Mn, it has 4 S at 2.37 to 2.41 Å and 1 Si at 2.80 Å, where Si had 4 S at 2.14 Å and 1 Si at 2.77 Å.", "HSE06 often makes so wide a gap too narrow, by a few tenths of an eV or, in the widest, by over 2 eV, so levels may lie further from one edge or both than is given, and one just inside the true gap may be missed."]}, "run_times": {"this_property": ["Our DFT code, r²SCAN single point, 2 runs (12 atoms): 7 s (36 k-points) and 8 s (150 k-points) on 4 vCPUs.", "Our DFT code, r²SCAN single point with band energies, 3 runs (12 atoms): from 8 s (36 k-points, bands at 20 k-points) to 20 s (36 k-points, bands at 109 k-points) on 4 vCPUs (Intel Xeon), summing to 38 s.", "Our DFT code, HSE06 single point with band energies (12 atoms, 20 k-points, bands at 5 k-points): 48 s on 16 vCPUs (AMD EPYC).", "Our DFT code, r²SCAN DFPT Γ-point phonons, permittivity and Born charges with their ground state (12 atoms, 36 k-points, further k-points of its own for the field's response): 50 s on 4 vCPUs (Intel Xeon 6975P-C).", "pydefect, finite-size charge corrections, 41 runs: 2 to 4 s each on 4 vCPUs, summing to 94 s.", "Its runs, timed or not, include those on the perfect crystal, and the semilocal search for the defect's structures."]}}